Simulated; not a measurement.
{"formula": "ZrMo3", "space_group": "P4/mmm", "property": "plasma frequency and Fermi velocity", "method": {"name": "r²SCAN", "program": "The DFT code and BoltzTraP2 26.3.1", "known_error": "In our tests on 28 metals, its plasma frequencies missed the measured ones by 13% in the median and were mostly too high, most of all in the magnets Fe and FeSn, at 1.7 and 2.6 times the measured."}, "notes": ["BoltzTraP2 interpolated the bands from 264 irreducible k-points. The sums over the Fermi surface are at 300 K, without spin–orbit coupling. The plasma frequency is Drude's, unscreened. All electrons are taken to have one mean free path λ, which isn't calculated. Correlations that make electrons heavier are left out."], "values": {"plasma_frequency_eV": 7.36, "rms_fermi_velocity_1e5_m_per_s": 7.01, "resistivity_times_mean_free_path_1e-16_ohm_m2": 6.95, "lowest_plasma_frequency_eV": 6.98, "highest_plasma_frequency_eV": 7.54, "resistivity_times_mean_free_path_along_best_axis_1e-16_ohm_m2": 6.54, "resistivity_times_mean_free_path_along_worst_axis_1e-16_ohm_m2": 7.96}, "structure": {"cell": {"a": 3.215, "c": 6.574}, "sites": [["Zr", "1a", 0, 0, 0], ["Mo", "1b", 0, 0, 0.5], ["Mo", "2h", 0.5, 0.5, 0.2676]], "relaxed_in": "r²SCAN", "starting_structure": "a calculated one from the Alexandria database"}, "ground_state": {"method": "r²SCAN", "program": "dft", "energy_above_hull_meV_per_atom": 103, "magnetic_order": "none"}, "notes_on_the_results": {"notes": ["The plasma frequency is 7.54 eV in the ab plane and 6.98 along c, with a root mean square of 7.36. On their own k-mesh, these sums have 0.72 states per eV and atom at the Fermi level.", "The resistivity times λ is 6.54 × 10⁻¹⁶ Ω m² in the ab plane and 7.96 along c, with a harmonic mean of 6.95."]}, "run_times": {"this_property": ["r²SCAN single point with band energies, 3 runs (4 atoms, 648 k-points): from 5 s (bands at 108 k-points) to 7 s (bands at 320 k-points) on 4 vCPUs (AMD EPYC), summing to 18 s.", "BoltzTraP2, band interpolation and Boltzmann transport, 2 runs (4 atoms): 10 s (5 bands, 108 irreducible k-points) and 11 s (6 bands, 264 irreducible k-points) on 4 vCPUs (AMD EPYC).", "Together these used 2.6 vCPU-minutes."]}}